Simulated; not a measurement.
{"formula": "ScHfCuZn", "space_group": "P4mm", "property": "optical response and colour of a metal", "method": {"name": "r²SCAN", "program": "dft", "known_error": "In our tests on 21 metals, its reflectance near 633 nm missed the measured one by 4 percentage points in the median, but by 19 to 28 in copper, TiN and AuAl₂, and in an earlier test by 38 in VN."}, "notes": ["The spectrum is that of independent particles, without local fields or spin–orbit coupling. The free electrons' damping isn't calculated, but taken as 0.1 eV. The transitions between bands are smeared by 0.1 eV, and their lifetimes, which would smooth peaks and dips, are left out.", "A reflectance is a flat surface's at normal incidence, and the colour is that of its mirror reflection in daylight. They and ε are means over polarisations. The film is free-standing and has that mean ε, and the sunlight is AM1.5G. The sphere is far smaller than the wavelength, and a value for a range is a mean over photon energy.", "r²SCAN puts the filled d bands of Cu too high, so any transitions from them begin too low, in a true metal by some tenths of an eV.", "The lowest plasmon is taken as the first energy at which ε₁ rises through zero with an ε₂ under 2, or under 5 if that zero is sharp. The strongest peak of energy loss can lie far higher. Over 8 eV ε₁ often grazes zero, so the plasmon can be many eV wide, and another zero could have counted. Its energy hasn't been tested against measurement."], "values": {"unscreened_plasma_energy_of_free_electrons_eV": 3.54, "least_unscreened_plasma_energy_over_polarisations_eV": 3.37, "polarisation_of_plasmon_and_onset": "along c", "lowest_plasmon_eV": 13.86, "interband_onset_eV": null, "reflectance_percent": {"450 nm": 45, "550 nm": 48, "633 nm": 51, "650 nm": 52}, "permittivity_at_633_nm": {"ε1": 0.04, "ε2": 17}, "interband_ε2": {"0.5 eV": 43, "0.75 eV": 32, "1 eV": 19, "1.25 eV": 21, "1.5 eV": 20, "2 eV": 17, "3 eV": 11, "5 eV": 9.5}, "colour_CIELAB": {"L*": 75, "a*": 1, "b*": 4, "C*": 4}, "sunlight_absorbed_by_an_opaque_piece_percent": 47, "daylight_through_a_10_nm_film_percent": 30, "width_of_hyperbolic_range_eV": 0.0, "absorption_of_a_small_sphere_in_water_um2_per_um3": {"400 to 700 nm": 18, "700 to 1350 nm": 6.6}, "mean_interband_ε2_from_800_to_2500_nm": 25}, "structure": {"cell": {"a": 3.231, "c": 6.697}, "sites": [["Sc", "1a", 0, 0, 0], ["Hf", "1a", 0, 0, 0.4842], ["Cu", "1b", 0.5, 0.5, 0.2471], ["Zn", "1b", 0.5, 0.5, 0.7384]], "relaxed_in": "r²SCAN", "starting_structure": "a calculated one from the Alexandria database"}, "ground_state": {"method": "r²SCAN", "program": "dft", "energy_above_hull_meV_per_atom": 59, "magnetic_order": "none"}, "notes_on_the_results": {"notes": ["The free electrons' plasma energy is 3.54 eV (3.4 across c and 3.9 along c). The plasmon is given for light polarised along c, where the crystal conducts best. That polarisation's ε₁ first rises through zero at 0.96 eV, but with an ε₂ of 17 that is too damped to count as a plasmon. The lowest zero that is sharp, or has little loss, is the plasmon at 13.86 eV.", "Up to 8 eV, the mean ε₂ of the transitions between bands has a local peak of 9.7 at 4.9 eV. For light polarised along c, the ε₂ of the transitions between bands is already over 1 at 0.3 eV, the lowest energy that is looked at, so no onset is given. A clear window, in which it stays under 1 just above the plasmon, is looked for only where the plasmon lies under 5 eV.", "At 633 nm, by axis, ε is −0.24 + 18i across c and 0.60 + 15i along c. Depending on the polarisation, it reflects 53% across c and 48% along c, a contrast of 5 points.", "The absorption of a small sphere of it in water has no strong, clear peak between 0.5 and 5 eV, but rises to 49 μm² per μm³ by 5 eV. The sphere's plasmon needs ε₁ near −3.5 and a small ε₂.", "From 4.94 eV to 5.95 eV, ε₁ is negative for one polarisation and positive for another, and that is the widest of several such stretches. But to count as hyperbolic it has to be larger in size than ε₂ in both, and no such range is 0.05 eV wide. Within that stretch it comes nearest at 5.17 eV, where ε is −1.2 + 9.0i across c and 1.1 + 8.6i along c."]}, "run_times": {"this_property": ["r²SCAN single point with independent-particle optics (4 atoms, 968 k-points, 484-point k-mesh for the optics, 67 bands, k·p interpolation between the k-points): 41 s on 4 vCPUs (AMD EPYC)."]}}